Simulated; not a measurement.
{"formula": "Sc2MgCoC", "space_group": "P4/mmm", "property": "electric field gradients and quadrupole couplings", "method": {"name": "r²SCAN", "program": "dft", "known_error": "In our tests on 74 crystals, none a known magnet or with a U, 83 quadrupole couplings lay typically 10% from the measured ones, but small ones can be far off, and in four salts with nearly degenerate d orbitals Fe's Mössbauer splittings were mostly 1.6 to 3 times too large."}, "notes": ["The gradients are for atoms at rest. Vzz is the tensor's principal value of largest size. A coupling is the size of eQVzz/h, for the isotope's tabulated quadrupole moment Q (Stone, IAEA, INDC(NDS)-0833, 2021).", "The gradients are those of the magnetic state, whose order, uneven filling of the orbitals or slight distortion can give a site a gradient or an asymmetry that the structure's symmetry forbids. Where it makes a site's atoms differ, the largest is given. An NQR line leaves out the hyperfine field of that order, which would split it.", "The remaining notes are on the crystal's structure and ground state.", "r²SCAN puts the magnetic metals Cr, Fe and Co too low in energy beside many of their compounds, so one that has been made can seem unstable, most of all where that element is among its competing phases.", "r²SCAN can give a metal moments that are too large, or that the real one lacks, and can choose the wrong order."], "caution": "Some of these results are doubtful; see the notes after them.", "values": {"sites": {"Sc": {"Vzz_1e21_V_per_m2": -6.8, "asymmetry": 0.52, "Vzz_axis": "at right angles to c (towards a neighbouring C)", "isotope": "45Sc", "quadrupole_coupling_size_MHz": 36.2, "highest_NQR_line_MHz": 7.53}, "Mg": {"Vzz_1e21_V_per_m2": -1.18, "asymmetry": 0.0, "isotope": "25Mg", "quadrupole_coupling_size_MHz": 5.7, "highest_NQR_line_MHz": 1.71}, "Co": {"Vzz_1e21_V_per_m2": -4.26, "asymmetry": 0.0, "isotope": "59Co", "quadrupole_coupling_size_MHz": 43.3, "highest_NQR_line_MHz": 9.28}, "C": {"Vzz_1e21_V_per_m2": -1.96, "asymmetry": 0.0}}}, "structure": {"cell": {"a": 4.658, "c": 3.67}, "sites": [["Sc", "2e", 0, 0.5, 0.5], ["Mg", "1a", 0, 0, 0], ["Co", "1c", 0.5, 0.5, 0], ["C", "1d", 0.5, 0.5, 0.5]], "relaxed_in": "r²SCAN", "starting_structure": "a calculated one from the Alexandria database"}, "ground_state": {"method": "r²SCAN", "program": "dft", "energy_above_hull_meV_per_atom": 127, "magnetic_order": "antiferromagnetic"}, "notes_on_the_results": {"notes": ["At Mg, Co and C, a coarser mesh of k-points may change the gradient by up to a quarter, or by 0.04 × 10²¹ V/m² where it is small."]}, "run_times": {"this_property": ["r²SCAN single point with electric field gradients, 2 runs (10 atoms, spin-polarised): 38 s (1,210 k-points) and 54 s (2,592 k-points) on 16 vCPUs (Intel Xeon)."]}}